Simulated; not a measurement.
{"formula": "Cs2TlIn3F12", "space_group": "R-3m", "property": "spin–orbit splittings at the band edges", "method": {"name": "r²SCAN with spin–orbit coupling", "program": "dft", "known_error": "In our tests on 11 semiconductors with no atom heavier than tellurium, r²SCAN's split-off energies were typically 5% under the measured ones (in Carrier and Wei, arXiv:cond-mat/0403409), while its gaps are usually too narrow, and its spin splittings have had only one test against measurement (Sakano et al., arXiv:1205.3005)."}, "notes": ["The bands, and so the gap, were made self-consistent with spin–orbit coupling, with no atom moved.", "The crystal has an inversion, which with time reversal keeps every level twofold, so no band's spins are split.", "Coordinates of k are in the reciprocal axes of the conventional cell.", "The remaining notes are on the crystal's structure and ground state.", "Without spin–orbit coupling, the gap in r²SCAN of a halide of Tl or Pb is typically about 10% too narrow."], "structure": {"cell": {"a": 7.994, "c": 18.964}, "sites": [["Cs", "6c", 0, 0, 0.3829], ["Tl", "3a", 0, 0, 0], ["In", "9d", 0.5, 0, 0.5], ["F", "18h", 0.1287, 0.8713, 0.1527], ["F", "18h", 0.1476, 0.8524, 0.7279]], "relaxed_in": "r²SCAN", "starting_structure": "a calculated one from the Alexandria database"}, "values": {"r²SCAN_gap_without_the_coupling_eV": 4.41, "r²SCAN_gap_with_the_coupling_eV": 4.37, "valence_top_at": "near k = (0.33, 0.37, 0.08)", "conduction_bottom_at": "zone-boundary point k = (0, 0, 1.5)", "valence_spin_splitting_meV": 0, "valence_spin_splitting_coefficient_α_eV_Å": 0, "conduction_spin_splitting_meV": 0, "conduction_spin_splitting_coefficient_α_eV_Å": 0}, "ground_state": {"method": "r²SCAN", "program": "dft", "energy_above_hull_meV_per_atom": 15, "magnetic_order": "none"}, "notes_on_the_results": {"notes": ["Without the coupling, neither edge is a threefold level that lies clear of the other bands, so no split-off energy is given."]}, "run_times": {"this_property": ["r²SCAN+SOC single point with band energies (18 atoms, 3×3×3 k-mesh, with a search for the band edges over many further k-points): 16 s on 16 vCPUs (Intel Xeon)."]}}